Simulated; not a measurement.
{"formula": "C23H16S", "space_group": "P-1", "property": "electric field gradients and quadrupole couplings", "method": {"name": "r²SCAN+rVV10", "program": "dft", "known_error": "In our tests on 74 crystals, 83 quadrupole couplings of various elements lay typically 10% from the measured ones, and within 25% four times in five, though small ones can be far off."}, "notes": ["The gradients are for atoms at rest. Vzz is the tensor's principal value of largest size. A coupling is the size of eQVzz/h, for the isotope's tabulated quadrupole moment Q (Stone, IAEA, INDC(NDS)-0833, 2021). A site's number counts its element's sites in the structure's order.", "Our tests had no ²H. Where water or a CH₃, NH₃ or NH₄ group turns, a measured coupling is an average, and can be far smaller.", "The remaining notes are on the crystal's structure and ground state.", "In a crystal of molecules, the gap in r²SCAN+rVV10 was typically 35 to 45% narrower than by G₀W₀ in our tests."], "caution": "Some of these results are doubtful; see the notes after them.", "values": {"sites": {"C1": {"Vzz_1e21_V_per_m2": 2.81, "asymmetry": 0.14}, "C2": {"Vzz_1e21_V_per_m2": 1.86, "asymmetry": 0.22}, "C3": {"Vzz_1e21_V_per_m2": 2.9, "asymmetry": 0.14}, "C4": {"Vzz_1e21_V_per_m2": 2.28, "asymmetry": 0.57}, "C5": {"Vzz_1e21_V_per_m2": 2.41, "asymmetry": 0.23}, "C6": {"Vzz_1e21_V_per_m2": 2.68, "asymmetry": 0.14}, "C7": {"Vzz_1e21_V_per_m2": -2.51, "asymmetry": 0.05}, "C8": {"Vzz_1e21_V_per_m2": 2.5, "asymmetry": 0.2}, "C9": {"Vzz_1e21_V_per_m2": 2.86, "asymmetry": 0.41}, "C10": {"Vzz_1e21_V_per_m2": 2.93, "asymmetry": 0.06}, "C11": {"Vzz_1e21_V_per_m2": 0.52, "asymmetry": 0.54}, "C12": {"Vzz_1e21_V_per_m2": 2.16, "asymmetry": 0.5}, "C13": {"Vzz_1e21_V_per_m2": 2.6, "asymmetry": 0.42}, "C14": {"Vzz_1e21_V_per_m2": 2.97, "asymmetry": 0.12}, "C15": {"Vzz_1e21_V_per_m2": 2.69, "asymmetry": 0.12}, "C16": {"Vzz_1e21_V_per_m2": 2.54, "asymmetry": 0.24}, "C17": {"Vzz_1e21_V_per_m2": 2.78, "asymmetry": 0.13}, "C18": {"Vzz_1e21_V_per_m2": 2.76, "asymmetry": 0.27}, "C19": {"Vzz_1e21_V_per_m2": 2.13, "asymmetry": 0.32}, "C20": {"Vzz_1e21_V_per_m2": 2.83, "asymmetry": 0.23}, "C21": {"Vzz_1e21_V_per_m2": 2.64, "asymmetry": 0.2}, "C22": {"Vzz_1e21_V_per_m2": 2.95, "asymmetry": 0.17}, "C23": {"Vzz_1e21_V_per_m2": -2.62, "asymmetry": 0.16}, "H1": {"Vzz_1e21_V_per_m2": 2.93, "asymmetry": 0.06, "isotope": "2H", "quadrupole_coupling_size_MHz": 0.202, "highest_NQR_line_MHz": 0.155}, "H2": {"Vzz_1e21_V_per_m2": 2.82, "asymmetry": 0.03, "isotope": "2H", "quadrupole_coupling_size_MHz": 0.195, "highest_NQR_line_MHz": 0.148}, "H3": {"Vzz_1e21_V_per_m2": 2.83, "asymmetry": 0.07, "isotope": "2H", "quadrupole_coupling_size_MHz": 0.196, "highest_NQR_line_MHz": 0.15}, "H4": {"Vzz_1e21_V_per_m2": 2.87, "asymmetry": 0.08, "isotope": "2H", "quadrupole_coupling_size_MHz": 0.198, "highest_NQR_line_MHz": 0.153}, "H5": {"Vzz_1e21_V_per_m2": 2.89, "asymmetry": 0.06, "isotope": "2H", "quadrupole_coupling_size_MHz": 0.2, "highest_NQR_line_MHz": 0.153}, "H6": {"Vzz_1e21_V_per_m2": 2.89, "asymmetry": 0.06, "isotope": "2H", "quadrupole_coupling_size_MHz": 0.2, "highest_NQR_line_MHz": 0.153}, "H7": {"Vzz_1e21_V_per_m2": 2.88, "asymmetry": 0.07, "isotope": "2H", "quadrupole_coupling_size_MHz": 0.199, "highest_NQR_line_MHz": 0.153}, "H8": {"Vzz_1e21_V_per_m2": 2.87, "asymmetry": 0.07, "isotope": "2H", "quadrupole_coupling_size_MHz": 0.198, "highest_NQR_line_MHz": 0.152}, "H9": {"Vzz_1e21_V_per_m2": 2.77, "asymmetry": 0.02, "isotope": "2H", "quadrupole_coupling_size_MHz": 0.192, "highest_NQR_line_MHz": 0.145}, "H10": {"Vzz_1e21_V_per_m2": 2.81, "asymmetry": 0.02, "isotope": "2H", "quadrupole_coupling_size_MHz": 0.194, "highest_NQR_line_MHz": 0.146}, "H11": {"Vzz_1e21_V_per_m2": 2.86, "asymmetry": 0.06, "isotope": "2H", "quadrupole_coupling_size_MHz": 0.198, "highest_NQR_line_MHz": 0.151}, "H12": {"Vzz_1e21_V_per_m2": 2.84, "asymmetry": 0.07, "isotope": "2H", "quadrupole_coupling_size_MHz": 0.197, "highest_NQR_line_MHz": 0.151}, "H13": {"Vzz_1e21_V_per_m2": 2.87, "asymmetry": 0.07, "isotope": "2H", "quadrupole_coupling_size_MHz": 0.198, "highest_NQR_line_MHz": 0.152}, "H14": {"Vzz_1e21_V_per_m2": 2.83, "asymmetry": 0.07, "isotope": "2H", "quadrupole_coupling_size_MHz": 0.196, "highest_NQR_line_MHz": 0.15}, "H15": {"Vzz_1e21_V_per_m2": 2.87, "asymmetry": 0.06, "isotope": "2H", "quadrupole_coupling_size_MHz": 0.198, "highest_NQR_line_MHz": 0.152}, "H16": {"Vzz_1e21_V_per_m2": 2.93, "asymmetry": 0.06, "isotope": "2H", "quadrupole_coupling_size_MHz": 0.203, "highest_NQR_line_MHz": 0.155}, "S": {"Vzz_1e21_V_per_m2": -18.8, "asymmetry": 0.99, "isotope": "33S", "quadrupole_coupling_size_MHz": 31.6, "highest_NQR_line_MHz": 18.2}}}, "structure": {"cell": {"a": 6.245, "b": 10.609, "c": 12.742, "alpha": 108.92, "beta": 101.66, "gamma": 93.18}, "sites": [["C", "2i", 0.0151, 0.0686, 0.2928], ["C", "2i", 0.0354, 0.7254, 0.4117], ["C", "2i", 0.0564, 0.1271, 0.4108], ["C", "2i", 0.0882, 0.7914, 0.5375], ["C", "2i", 0.0873, 0.4027, 0.83], ["C", "2i", 0.1056, 0.6897, 0.2203], ["C", "2i", 0.1537, 0.3656, 0.6426], ["C", "2i", 0.1699, 0.7539, 0.342], ["C", "2i", 0.1714, 0.9099, 0.7772], ["C", "2i", 0.1763, 0.3289, 0.1702], ["C", "2i", 0.2138, 0.9702, 0.9046], ["C", "2i", 0.2169, 0.4313, 0.763], ["C", "2i", 0.2407, 0.7201, 0.1525], ["C", "2i", 0.2771, 0.7718, 0.6077], ["C", "2i", 0.2655, 0.3233, 0.077], ["C", "2i", 0.2874, 0.4073, 0.2803], ["C", "2i", 0.3173, 0.8298, 0.7255], ["C", "2i", 0.3674, 0.8448, 0.3887], ["C", "2i", 0.4204, 0.5212, 0.7978], ["C", "2i", 0.4323, 0.8074, 0.201], ["C", "2i", 0.4658, 0.3983, 0.0924], ["C", "2i", 0.4962, 0.8704, 0.3206], ["C", "2i", 0.4898, 0.4805, 0.2955], ["H", "2i", 0.0174, 0.273, 0.1575], ["H", "2i", 0.0733, 1.0175, 0.9305], ["H", "2i", 0.1306, 0.006, 0.2551], ["H", "2i", 0.1319, 0.4514, 0.9219], ["H", "2i", 0.2025, 0.1093, 0.4637], ["H", "2i", 0.1764, 0.2613, -0.0083], ["H", "2i", 0.1888, 0.6713, 0.0606], ["H", "2i", 0.2156, 0.412, 0.3519], ["H", "2i", 0.246, 0.8944, 0.9451], ["H", "2i", 0.3587, 0.0465, 0.9403], ["H", "2i", 0.3922, 0.7096, 0.5695], ["H", "2i", 0.3514, 0.0611, 0.6421], ["H", "2i", 0.4173, 0.8932, 0.4804], ["H", "2i", 0.4641, 0.8119, 0.7782], ["H", "2i", 0.4686, 0.604, 0.9807], ["H", "2i", 0.4634, 0.1722, 0.8515], ["S", "2i", 0.3425, 0.4153, 0.5746]], "relaxed_in": "r²SCAN+rVV10", "starting_structure": "a measured one from the Crystallography Open Database"}, "ground_state": {"method": "r²SCAN+rVV10", "program": "dft", "energy_above_hull_meV_per_atom": 141, "magnetic_order": "none"}, "notes_on_the_results": {"notes": ["By Löwdin's projections, S's p orbital along the axis of Vzz holds 1.72 electrons, and the two across it 1.16 each on average. These counts move charge from anions to cations, so they compare only between sites with like neighbours, and to about 0.03 electron. In our tests such counts followed large changes of a gradient, but not always those of about 10%.", "Where the asymmetry is near 1, Vzz's sign and axis say little.", "The remaining notes are on the crystal's structure and ground state.", "Its volume ends 7% smaller than in the measured structure from which it began. The calculation leaves out thermal and zero-point expansion."]}, "run_times": {"this_property": ["r²SCAN+rVV10 single point with electric field gradients (80 atoms, 54 k-points): 59 s on 16 vCPUs (Intel Xeon).", "r²SCAN+rVV10 single point (80 atoms, 54 k-points): 37 s on 16 vCPUs (AMD EPYC).", "Together these used 26 vCPU-minutes."]}}